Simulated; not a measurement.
{"material": "amorphous Si₅₀Te₅₀", "family": "selector and phase-change alloys", "design": {"base": "Si", "second": "Te", "second_percent": 50, "third": null, "third_percent": 0, "fourth": null, "fourth_percent": 0}, "nominal_atomic_percent": {"Si": 50.0, "Te": 50.0}, "method": "One cell of this glass, which learned potentials quenched from the melt and DFT then relaxed. One cell's values scatter about the glass's. The melts were cooled under a load, which was chosen to bring six trial glasses near their measured densities. So fast a quench leaves more disorder than a real glass has, and the composition may really crystallise or unmix. VASP then calculated the cells in r²SCAN+rVV10 at one k-point, without spin. A cell counts as relaxed if no force is over 0.15 eV/Å. A learned potential proposes how the ions follow a strain or a field, and directions in which it slides are pinned. That can leave one cell's modulus a fifth too high. The moduli are Voigt's averages, an upper bound. Neighbours are counted within 0.4 Å of the sum of their covalent radii but not across four-membered rings, and their means are over the atoms. The mean bond length averages each kind of bond's median. The formation energy is from the elements' crystals and molecules, whose runs had their own cutoff and k-meshes, with no correction. The electrons' responses are plain r²SCAN's. The spectrum is of independent electrons on a finer mesh, with the empty bands raised by HSE06's shift. Tauc's line is fitted where α is 100,000 to 400,000 per cm. The index is at 1550 nm, from that spectrum alone. The index leaves out the defects' absorption, below the Tauc gap or under 0.25 eV in r²SCAN. A nearly gapless cell's index can be a fifth from the others'.", "check_against_measurements": {"summary": "Against measurements on chalcogenide films and glasses, this method's mean error, and its root-mean-square error in a change, were: density 3% low and 4% (32 cases, and 1 with no value); Young's modulus 14% low and 20% (32 cases); index 7% high and 11% (18 cases); dielectric constant κ 4% high and 24% (8 cases, and 2 with no value); Tauc gap 22% low and 29% (27 cases). Over amorphous materials of all sorts, they were 1% high and 2% for 50 bond lengths, and 1% high and 13% for 53 coordination numbers. Between like materials the Tauc gap did no better than predicting no change. There were too few cases to judge dielectric constant κ. No formation energy or thermal conductivity was compared.", "properties": {"density": {"bar": "met", "least_change_taken_as_resolved": "10%"}, "Young's modulus": {"bar": "missed, with an error in a change of 20%, against a bar of 13% and 44% for predicting no change", "least_change_taken_as_resolved": "22%"}, "refractive index": {"bar": "missed, with an error in a change of 11%, against a bar of 3.5% and 22% for predicting no change", "least_change_taken_as_resolved": "13%"}, "mean bond length": {"bar": "missed, with an error in a change of 2.7% among films, against a bar of 2% and 22% for predicting no change", "least_change_taken_as_resolved": "4%"}, "mean coordination number": {"bar": "missed, with an error in a change of 13% (15% among films), against a bar of 10% and 69% for predicting no change", "least_change_taken_as_resolved": "17%"}}, "failed": {"Tauc gap, between like materials": "an error in a change of 29%, against a bar of 9% and 24% for predicting no change"}}, "atoms_in_the_cell": {"Si": 50, "Te": 50}, "density_g_per_cm3": 4.157, "youngs_modulus_gpa": 28.454, "mean_coordination": 3.02, "mean_bond_length_angstrom": 2.488, "formation_energy_ev_per_atom": 0.077, "bulk_modulus_gpa": 22.954, "shear_modulus_gpa": 11.0, "failures": [], "structure_from_the_learned_potential": {"cubic_cell_side_angstrom": 14.607, "positions_angstrom": {"Si": [[8.693, 9.988, 11.833], [6.509, 2.799, 2.066], [5.444, 13.868, 1.416], [2.304, 9.305, 6.153], [7.345, 10.051, 2.177], [0.338, 4.882, 11.275], [7.706, 7.913, 11.292], [6.297, 2.791, 8.297], [9.331, 9.043, 1.443], [13.194, 10.351, 1.334], [11.262, 4.505, 5.281], [8.998, 14.606, 8.689], [8.606, 6.916, 4.112], [0.131, 8.026, 8.904], [12.012, 12.273, 11.033], [10.262, 3.67, 3.31], [10.492, 10.526, 10.309], [12.737, 6.12, 13.736], [8.297, 1.889, 7.384], [0.799, 11.078, 3.313], [10.307, 5.127, 1.478], [4.384, 13.279, 7.142], [8.717, 6.808, 1.77], [13.064, 8.074, 12.362], [2.707, 10.033, 8.426], [0.691, 1.218, 11.88], [12.933, 1.599, 11.65], [1.173, 13.873, 10.594], [8.08, 3.054, 3.792], [7.937, 12.386, 8.352], [14.413, 11.89, 10.825], [11.464, 8.365, 10.577], [1.233, 6.366, 7.515], [0.456, 10.402, 9.046], [13.64, 3.729, 2.059], [6.656, 6.691, 0.591], [13.51, 3.649, 5.44], [14.28, 2.967, 14.591], [2.984, 11.784, 3.567], [0.464, 7.28, 11.1], [0.152, 4.96, 13.557], [3.92, 0.74, 8.077], [4.131, 11.845, 9.003], [13.071, 10.183, 13.626], [5.461, 4.882, 1.602], [3.651, 8.15, 9.528], [11.979, 2.21, 2.813], [6.324, 11.281, 9.748], [11.579, 14.548, 10.56], [12.214, 2.219, 13.823]], "Te": [[6.604, 12.5, 6.19], [7.707, 9.232, 4.623], [1.394, 0.324, 8.307], [14.484, 10.005, 5.48], [6.231, 8.697, 9.207], [11.48, 14.604, 8.047], [6.786, 4.888, 9.395], [11.388, 12.086, 13.45], [7.177, 5.025, 5.283], [5.534, 0.404, 13.756], [1.912, 6.104, 0.365], [4.112, 9.756, 4.458], [4.822, 1.127, 3.005], [9.824, 8.545, 13.642], [3.598, 5.925, 8.337], [3.498, 12.301, 1.147], [7.635, 12.588, 1.982], [1.075, 0.884, 14.371], [0.784, 4.064, 3.775], [6.837, 11.639, 12.23], [1.503, 7.04, 5.124], [13.857, 12.664, 2.207], [9.606, 6.634, 10.279], [5.486, 8.94, 0.901], [9.695, 10.597, 7.886], [8.167, 0.908, 5.073], [10.894, 7.014, 5.181], [11.395, 0.595, 0.96], [3.387, 12.824, 11.242], [7.75, 1.79, 0.098], [9.209, 0.598, 11.163], [4.313, 2.743, 6.648], [12.651, 6.197, 1.763], [13.739, 11.851, 7.423], [5.542, 0.995, 9.98], [12.622, 3.926, 10.629], [2.14, 3.141, 10.914], [6.446, 6.171, 12.711], [0.141, 4.039, 7.611], [12.37, 7.531, 8.375], [10.683, 4.369, 13.585], [2.82, 7.874, 11.897], [9.853, 3.981, 7.388], [4.737, 5.686, 3.903], [0.705, 11.175, 13.066], [3.698, 3.97, 0.071], [12.903, 1.206, 4.929], [2.596, 13.518, 5.317], [11.141, 10.169, 2.789], [0.676, 9.015, 1.876]]}}, "structure_relaxed_by_dft": {"cubic_cell_side_angstrom": 14.596, "positions_angstrom": {"Si": [[8.751, 10.0, 11.866], [6.666, 2.881, 1.858], [5.647, 13.841, 1.302], [2.055, 9.58, 6.089], [7.442, 10.041, 2.161], [0.268, 4.801, 11.327], [7.733, 7.964, 11.246], [6.204, 2.796, 8.263], [9.429, 9.016, 1.464], [13.261, 10.24, 1.339], [11.218, 4.514, 5.315], [8.882, 0.006, 8.76], [8.561, 6.931, 4.092], [0.131, 7.985, 8.984], [12.246, 12.148, 10.829], [10.246, 3.66, 3.355], [10.566, 10.517, 10.403], [12.599, 6.097, 13.605], [8.209, 1.895, 7.402], [0.943, 11.099, 3.174], [10.281, 5.073, 1.5], [4.42, 13.252, 7.056], [8.724, 6.798, 1.761], [13.179, 8.085, 12.405], [2.6, 10.045, 8.385], [0.623, 1.171, 11.877], [12.844, 1.552, 11.703], [1.153, 13.773, 10.646], [8.064, 3.061, 3.761], [7.894, 12.38, 8.395], [14.567, 11.747, 11.04], [11.525, 8.336, 10.641], [1.217, 6.446, 7.519], [0.419, 10.331, 9.2], [13.552, 3.741, 2.08], [6.678, 6.749, 0.573], [13.492, 3.722, 5.483], [14.132, 2.961, 0.002], [3.136, 11.744, 3.446], [0.476, 7.203, 11.122], [0.039, 4.959, 13.589], [3.808, 0.67, 8.033], [4.04, 11.841, 8.923], [13.192, 10.184, 13.609], [5.51, 4.912, 1.516], [3.642, 8.194, 9.479], [11.941, 2.178, 2.862], [6.231, 11.283, 9.716], [11.611, 14.426, 10.56], [12.062, 2.153, 13.888]], "Te": [[6.656, 12.413, 6.196], [7.736, 9.248, 4.639], [1.31, 14.506, 8.223], [0.107, 11.075, 5.5], [6.237, 8.696, 9.133], [11.324, 0.141, 8.061], [6.754, 4.877, 9.388], [11.456, 12.014, 13.42], [7.091, 5.024, 5.25], [5.556, 0.291, 13.646], [1.953, 6.019, 0.245], [4.096, 9.735, 4.562], [5.017, 1.18, 2.82], [9.853, 8.502, 13.655], [3.597, 5.98, 8.258], [3.711, 12.289, 1.067], [7.821, 12.553, 1.943], [1.052, 0.963, 14.379], [0.716, 4.158, 3.767], [6.753, 11.508, 12.223], [1.16, 7.332, 5.201], [13.935, 12.602, 1.986], [9.63, 6.592, 10.356], [5.516, 8.995, 0.926], [9.616, 10.541, 8.021], [8.028, 0.91, 5.084], [10.8, 7.02, 5.256], [11.392, 0.475, 1.075], [3.466, 12.879, 11.184], [7.718, 2.134, 14.262], [9.2, 0.268, 11.28], [4.215, 2.701, 6.623], [12.623, 6.188, 1.647], [13.195, 11.812, 8.227], [5.474, 0.961, 9.906], [12.561, 3.838, 10.618], [2.054, 3.061, 10.84], [6.4, 6.273, 12.689], [0.251, 4.046, 7.602], [12.369, 7.457, 8.432], [10.228, 4.057, 13.749], [2.873, 7.774, 11.863], [9.694, 4.041, 7.372], [4.705, 5.677, 3.806], [0.917, 11.146, 13.283], [3.819, 3.941, 14.518], [12.965, 1.256, 4.984], [3.081, 13.745, 4.955], [11.222, 10.108, 2.839], [0.77, 8.92, 1.951]]}}, "run_times": ["melt and quench on a learned NEP in LAMMPS, and an anneal on PET-MAD-S 1.6, 6 runs (100 atoms): 1,056 to 1,274 s each on 4 vCPUs (AMD EPYC).", "r²SCAN+rVV10 relaxation in VASP, 6 runs (100 atoms): 402 to 886 s each on 16 vCPUs (AMD EPYC, Intel Xeon).", "r²SCAN response to a field in VASP, 4 runs (100 atoms): 1,320 to 2,054 s each on 16 vCPUs (AMD EPYC, Intel Xeon).", "r²SCAN+rVV10 force constants in VASP, 4 runs (100 atoms): 389 to 677 s each on 16 vCPUs (AMD EPYC, Intel Xeon).", "r²SCAN+rVV10 elastic constants in VASP, 6 runs (100 atoms): 600 to 1,392 s each on 16 vCPUs (AMD EPYC, Intel Xeon).", "HSE06 levels in VASP, 4 runs (100 atoms): 135 to 201 s each on 16 vCPUs (AMD EPYC, Intel Xeon).", "r²SCAN optical spectrum in VASP, 4 runs (100 atoms): 423 to 1,010 s each on 16 vCPUs (AMD EPYC, Intel Xeon)."]}